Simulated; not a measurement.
{"formula": "ZrAuSb2", "space_group": "Amm2", "property": "relaxed structure and formation energy", "method": {"name": "r²SCAN", "program": "dft", "known_error": "On compounds other than oxides and halides in our tests, it missed measured formation enthalpies by 0.06 eV per atom and volumes by 1.6% on average. Its competing phases and elements may have used any of our builds. Put on one zero, their energies agreed within 0.13 meV per atom in nine of ten, but about one magnetic run in fifty ended in another state."}, "notes": ["The values with spin–orbit coupling rest on a further run, with no atom moved. All the others leave it out.", "The hull is built from a list of measured and predicted phases of these elements, in the same method. Most of those were relaxed by a learned potential and then loosely by DFT, which in a few left the potential's cell as it was.", "In our tests the cohesive energies of 22 transition metals missed by 0.4 eV per atom on average, and a compound carries its elements' errors in proportion.", "The states at the Fermi level are averaged over about 0.1 eV.", "A label such as Sb1 counts that element's sites, in the structure's order.", "The formation energy is relative to ω-Zr (lower in r²SCAN than its usual form), fcc Au and rhombohedral Sb.", "Our list of phases has no other structure of this formula, so none was compared."], "caution": "Some of these results are doubtful; see the notes after them.", "values": {"formation_energy_eV_per_atom": -0.454, "energy_above_hull_meV_per_atom": 53, "cohesive_energy_eV_per_atom": 4.01, "band_gap_eV": 0.0, "states_at_fermi_level_per_eV_per_atom": 0.59, "unenhanced_sommerfeld_coefficient_mJ_per_K2_per_mol_of_atoms": 1.38, "density_g_per_cm3": 9.58, "volume_Å3_per_atom": 23.04, "magnetic_order": "none", "formation_energy_with_spin_orbit_eV_per_atom": -0.462, "band_gap_with_spin_orbit_eV": 0.0, "states_at_fermi_level_with_spin_orbit_per_eV_per_atom": 0.58, "dimensions_of_bonding": 3, "is_polar": true, "nearest_neighbours_Å": {"Au–Sb": 2.78, "Zr–Au": 2.92}, "neighbours": {"Zr": "2 Au at 2.92 Å and 7 Sb (4 at 2.99, 2 at 3.09 and 1 at 3.15 Å)", "Au": "7 Sb (1 at 2.78, 4 at 2.91 and 2 at 3.39 Å) and 2 Zr at 2.92 Å", "Sb1": "4 Au at 2.91 Å and 3 Zr (2 at 3.09 and 1 at 3.15 Å)", "Sb2": "3 Au (1 at 2.78 and 2 at 3.39 Å) and 4 Zr at 2.99 Å"}, "shortest_distances_of_other_pairs_Å": {"Sb–Sb": 3.74, "Zr–Zr": 3.91, "Au–Au": 3.91}, "lowest_mixture_of_other_formulas": [{"formula": "ZrSb2", "space_group": "Pnnm", "share_of_atoms": 0.6, "formation_energy_eV_per_atom": -0.637, "structure_is_from": "the Materials Project"}, {"formula": "ZrAu4", "space_group": "Pnma", "share_of_atoms": 0.25, "formation_energy_eV_per_atom": -0.464, "structure_is_from": "the Materials Project"}, {"formula": "AuSb2", "space_group": "Pa-3", "share_of_atoms": 0.15, "formation_energy_eV_per_atom": -0.059, "structure_is_from": "the Materials Project"}], "energy_above_that_mixture_meV_per_atom": 53}, "structure": {"cell": {"a": 4.25, "b": 3.907, "c": 11.104}, "sites": [["Zr", "2a", 0, 0, 0], ["Au", "2b", 0.5, 0, 0.1804], ["Sb", "2a", 0, 0, 0.7161], ["Sb", "2b", 0.5, 0, 0.4307]], "relaxed_in": "r²SCAN", "before_relaxation": {"source": "a calculated one from the Alexandria database", "space_group": "Cm", "cell": {"a": 11.025, "b": 3.905, "c": 4.344, "beta": 93.85}, "sites": [["Zr", "2a", 0, 0, 0], ["Au", "2a", 0.1792, 0, 0.5256], ["Sb", "2a", 0.4334, 0, 0.4892], ["Sb", "2a", 0.7168, 0, 0.024]]}}, "notes_on_the_results": {"notes": ["DFT reaches this structure both by itself and after a learned potential has taken the relaxation's first steps. No distortion of lower symmetry was looked for, except any that an order of spins or orbitals brings, so the crystal may be unstable against one.", "In a separate calculation of its elastic constants at 0 K, a strain lowered the structure's energy, so it came out mechanically unstable. These values are for it undistorted.", "The crystal's relaxation began in space group Cm with 4 atoms in the primitive cell, and ended within 0.03 Å of the higher symmetry of space group Amm2.", "No lower state came from starting with parallel or opposed spins."]}, "run_times": {"relaxation_and_ground_state": ["The learned potential PET-MAD, first guess at the structure, which DFT may not use (4 atoms): 10 s on 4 vCPUs (AMD EPYC).", "r²SCAN single point, 22 runs: from 9 s (4 atoms, 400 k-points, light settings) to 58 s (8 atoms, 196 k-points, spin-polarised, light settings) on 4 vCPUs, summing to 6.8 min.", "r²SCAN single point, 4 runs (8 atoms, spin-polarised, light settings): from 14 s to 19 s (both of those: 200 k-points) on 16 vCPUs (AMD EPYC), summing to 70 s.", "r²SCAN relaxation, 4 runs (4 atoms): from 18 s (162 k-points, 5 steps) to 64 s (400 k-points, 11 steps) on 4 vCPUs, summing to 2.8 min.", "r²SCAN relaxation, 2 runs (4 atoms, 2,352 k-points): 47 s (9 steps) and 84 s (10 steps) on 16 vCPUs (AMD EPYC).", "r²SCAN single point with band energies (4 atoms, 480 k-points, bands at 577 k-points): 11 s on 16 vCPUs (AMD EPYC).", "r²SCAN single point with density of states (4 atoms, 1,536 k-points): 15 s on 16 vCPUs (AMD EPYC).", "r²SCAN+SOC single point with density of states (4 atoms, 1,536 k-points): 52 s on 16 vCPUs (AMD EPYC).", "Together these used 1.9 vCPU-hours."]}}